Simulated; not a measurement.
{"formula": "Rb3VO(CO3)(O2)2", "space_group": "Cm", "property": "surface energy and band edges", "of": {"face": "(0 2 1)", "terminations": ["O, with 2 O at 0.11 Å beneath it as cut", "2 O, with O at 0.53 Å beneath it as cut"]}, "method": {"name": "r²SCAN on a slab", "program": "dft"}, "notes": ["The cut breaks 23.9 Rb–O (2.80 to 3.57 Å) bonds per nm², for the two new faces together.", "The slab's two sides differ, so its energy and stress are their means, and any pair of numbers is in the order of the terminations.", "The slab is bare and stoichiometric. A learned potential (PET-OMat) chose its cut.", "The remaining notes are on the crystal's structure and ground state.", "In a chromate or an alkali metal's vanadate, the gap in r²SCAN can be too wide, as four were by 15 to 23% in our tests."], "caution": "Some of these results are doubtful; see the notes after them.", "values": {"mean_surface_energy_J_per_m2": null, "ionisation_energy_eV": null, "electron_affinity_eV": null}, "structure": {"cell": {"a": 9.122, "b": 9.632, "c": 5.845, "beta": 122.93}, "sites": [["Rb", "2a", 0, 0, 0], ["Rb", "4b", 0.0328, 0.282, 0.5473], ["V", "2a", 0.4025, 0, 0.9114], ["C", "2a", 0.7346, 0, 0.252], ["O", "2a", 0.2982, 0, 0.581], ["O", "2a", 0.6387, 0, 0.3513], ["O", "2a", 0.6465, 0, 0.9827], ["O", "2a", 0.8986, 0, 0.3937], ["O", "4b", 0.2925, 0.1334, -0.0013], ["O", "4b", 0.4251, 0.199, 0.9722]], "relaxed_in": "r²SCAN", "starting_structure": "a calculated one from the Open Quantum Materials Database", "slab": {"atoms": 78, "thickness_A": 20.6, "surface_cell": {"a": 7.01, "b": 9.12, "gamma": 101.4}}}, "ground_state": {"method": "r²SCAN", "program": "dft", "energy_above_hull_meV_per_atom": 51, "magnetic_order": "none"}, "notes_on_the_results": {"notes": ["Those differ slightly, which adds to the error of any difference between the runs, and can by itself fail a check.", "As cut, the slab has an electric field inside, from a polar cut or from charge that passes between its sides, and it wasn't relaxed. Another termination of this face needn't have one. Such a field tilts a slab's levels, and makes its energy depend on its thickness. So its figures are unreliable, and none is given as a value."], "on_the_method": {"known_error": "None applies, since it gives no value."}}, "run_times": {"this_property": ["The learned potential PET-OMat, first guess at the structure, which DFT may not use (13 atoms): 8 s on 4 vCPUs (AMD EPYC).", "The learned potential PET-OMat, screening and relaxations of candidate slabs, 5 runs (at most 128 atoms): from 2.7 min (1 face) to 10 min (12 faces) on 16 vCPUs (AMD EPYC), summing to 24 min.", "r²SCAN relaxation in a fixed cell, 2 runs (9 k-points, cell with vacuum, 8 steps): 30 s (39 atoms) and 47 s (65 atoms) on 16 vCPUs (AMD EPYC).", "r²SCAN single point, 9 runs: from 10 s (26 atoms, 40 k-points) to 2.4 min (130 atoms, 6 k-points, cell with vacuum) on 16 vCPUs (AMD EPYC), summing to 6.6 min.", "r²SCAN single point, 5 runs: from 13 s (13 atoms, 80 k-points) to 25 s (39 atoms, 6 k-points, cell with vacuum) on 4 vCPUs, summing to 84 s.", "r²SCAN single point with band energies (65 atoms, 12 k-points, bands at 29 k-points, cell with vacuum): 63 s on 16 vCPUs (AMD EPYC).", "r²SCAN single point with band energies, 2 runs (13 atoms, bands at 1 k-point): 9 s (36 k-points) and 11 s (45 k-points) on 4 vCPUs (Intel Xeon).", "HSE06 single point with band energies (13 atoms, 45 k-points, bands at 3 k-points): 20 s on 16 vCPUs (AMD EPYC).", "HSE06 single point (39 atoms, 6 k-points, cell with vacuum): 50 s on 16 vCPUs (AMD EPYC).", "r²SCAN single point, 2 runs (65 atoms, cell with vacuum): 3.7 min (12 k-points) and 16 min (72 k-points) on 16 vCPUs.", "Together these used 14 vCPU-hours.", "These runs were for 6 cuts of its faces together."]}}